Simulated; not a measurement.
{"formula": "Na3Y2MnO6", "space_group": "C2/m", "property": "effective masses", "method": {"name": "r²SCAN+U without spin–orbit coupling or phonons, as the bare bands' conductivity masses, averaged over each edge's carriers at 300 K", "program": "The DFT code and BoltzTraP2 26.3.1"}, "notes": ["A carrier's mass is the harmonic mean over directions.", "The distance to the next band is the least at one k-point, among the states within 0.1 eV of the edge.", "A density-of-states mass is that of one band with both spins which would hold as many carriers.", "The moments are held in their order, which a real crystal may have lost at 300 K. Another order, even of nearly the same energy, can halve or double a heavy mass.", "These masses can depend strongly on the U, and with the same U two codes differed by a quarter in one of our tests. Real carriers in such a crystal may hop as small polarons, which are left out.", "Coordinates of k are in the reciprocal axes of the conventional cell.", "The remaining notes are on the crystal's structure and ground state.", "In our tests on oxides, the gap in r²SCAN with a U missed measured ones by 0.5 eV on average, and was about as often too wide as too narrow.", "r²SCAN+U can choose the wrong magnetic order, or give one to a crystal that really has none."], "caution": "Some of these results are doubtful; see the notes after them.", "structure": {"cell": {"a": 5.641, "b": 9.919, "c": 5.753, "beta": 108.4}, "sites": [["Na", "2a", 0, 0, 0], ["Na", "4g", 0, 0.3399, 0], ["Y", "4h", 0, 0.1695, 0.5], ["Mn", "2d", 0, 0.5, 0.5], ["O", "4i", 0.2702, 0, 0.6928], ["O", "8j", 0.2333, 0.3389, 0.7186]], "relaxed_in": "r²SCAN+U (U = 1.7 eV on Mn)", "starting_structure": "a calculated one from the Alexandria database"}, "values": {"electron_mass_mₑ": 4.4, "electron_masses_by_direction_mₑ": {"along [101]": 3.6, "along b": 4.6, "along [10−1]": 5.2}, "electron_density_of_states_mass_mₑ": 3.5, "effective_density_of_conduction_states_at_300_K_per_cm3": 1.7e+20, "conduction_bottom_at": "near k = (0.55, 0, −0.42)", "distance_to_the_next_conduction_band_of_its_spin_eV": 3.01, "distance_to_the_conduction_bottom_of_the_other_spin_eV": 1.96, "hole_mass_mₑ": 5.2, "hole_masses_by_direction_mₑ": {"along [101]": 2.4, "along b": 10, "along [10−1]": 16}, "hole_density_of_states_mass_mₑ": 4.5, "effective_density_of_valence_states_at_300_K_per_cm3": 2.4e+20, "valence_top_at": "zone-boundary point k = (0, 1, 0)", "distance_to_the_next_valence_band_of_its_spin_eV": 1.3, "distance_to_the_valence_top_of_the_other_spin_eV": 1.37}, "ground_state": {"method": "r²SCAN+U", "program": "dft", "energy_above_hull_meV_per_atom": 71, "magnetic_order": "ferromagnetic", "kind_of_order_is_decided_in_this_method": false}, "notes_on_the_results": {"notes": ["The gap of these bands, 1.14 eV, is well under HSE06's, 2.48, but HSE06 can overstate the gaps of such compounds, so either may be the nearer.", "The remaining notes are on the crystal's structure and ground state.", "The magnetic order is undecided, since the lowest states are too close to rank with confidence.", "The gap depends on the order: in r²SCAN+U and on the same k-points, another state, with opposed spins and no net moment, has a gap that is 0.17 eV wider."], "on_the_method": {"known_error": "We have no test on magnets or on bands as narrow as its electrons' and holes', whose masses depend strongly on the functional and the U, and whose real carriers often hop as small polarons."}}, "run_times": {"this_property": ["r²SCAN+U single point with band energies, 5 runs (12 atoms, 294 k-points, spin-polarised): from 23 s (bands at 109 k-points) to 41 s (bands at 320 k-points) on 16 vCPUs (Intel Xeon), summing to 2.5 min.", "BoltzTraP2, band interpolation and Boltzmann transport (12 atoms, 2 bands, 463 irreducible k-points): 6 s on 4 vCPUs (AMD EPYC).", "Together these used 40 vCPU-minutes."]}}